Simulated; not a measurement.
{"material": "ZrO2 with Sc on 6.25% of the cation sites and compensating vacancies on 1.56% of the O sites, as a (001) film at -1% biaxial strain", "wanted": "its permittivity, stiffness and piezoelectric constants", "series": ["Fluorite oxides with 2 Sc on cation sites and 1 anion vacancy, in a cell of 32 formula units, as a (001) film at -1% strain: the host changes", "ZrO2 with 2 X on cation sites and 1 anion vacancy, in a cell of 32 formula units, as a (001) film at -1% strain: the element X changes", "ZrO2 with 2 Sc on cation sites and 1 anion vacancy, in a cell of 32 formula units, as a (001) film: the strain changes"], "method": "Plane-wave PAW DFT in our DFT code, at 0 K, in a neutral periodic cell of 32 formula units, Zr30Sc2O63, with a smooth cutoff centred at 570 eV (510 in HSE06). Structures were searched with the learned potential PET-MAD, and relaxed on the forces of r²SCAN+rVV10. The cations are in one fixed quasi-random arrangement. Vacancies and guest anions are on the lowest sites that a search of each stress-free phase found. The search for the tetragonal phase leans against forms in which Hf and Zr lose their eighth bond, so such a form can lie lower. The film is a bulk cell with no surfaces, whose plane is held at this strain from the same composition's stress-free polar phase (positive is tensile). It can stretch and shear out of that plane. The other phases are clamped to that plane, each in the lowest of the orientations that fit it best. One that wasn't found may last in an orientation that fits less well. Values in r²SCAN, PBEsol and LDA are each relaxed again in that functional, on its own lattice. Gaps are between the last filled and the first empty level on four k-points that include Γ, after a search for lower electronic states, and HSE06's are on the r²SCAN+rVV10 structures. Optical permittivities and Born charges are by perturbation theory, on k-points that our DFT code refines. The ions' harmonic response, the stiffness and the Berry phases are by finite differences on the k-point (¼, ¼, ¼).", "definitions": "Permittivities are relative and at fixed strain, stiffnesses are at fixed field, and piezoelectric constants are the proper ones. All are those of one domain, with no part from moving walls, hopping defects or a change of phase. Axes 1, 2 and 3 are x, y and z, which lie along or near each cell's a, b and c. In the polar phase a is the long axis, and c points along the polarisation as counted from the fluorite structure. The tetragonal phase has a cell like the fluorite's, and its fourfold axis is that of its largest shift, which is usually a. d33f is along the normal of the film, with the plane across it clamped. A mean is a third of the trace. Stiffnesses are the slopes of the stress in the strained state, and C13 is that of σ3. The effective polar frequency is that at which one vibration with all the Born charges' strength would give the ions' part of the permittivity. The shifts are means along axis 3, for a field or a strain along it, and linearity is tested only there. Coordinations are Hoppe's effective ones.", "known_errors": ["Mean errors of r²SCAN+rVV10 against measurements at room temperature, with marks that were set beforehand: monoclinic and polar fluorites' static permittivity, 17% on 4 values (mark 25%); bulk yttria-stabilised zirconia's static permittivity, 21% on 4 values (mark 20%) and 44% on 1 change with doping, which misses; doped tetragonal and cubic films' static permittivity, 41% on 6 values (mark 25%), which misses; yttria-stabilised zirconia's optical permittivity, 9% on 1 value (mark 10%).", "For HfO2 and its alloys alone, the sizes were off by these amounts: static permittivity −31 to +145% (8 values).", "For ZrO2 and its alloys alone, the sizes were off by these amounts: static permittivity −11 to +27% (6 values); optical permittivity +9% (1 value).", "Laboratories differ by up to about half on these permittivities. Stiffnesses, piezoelectric constants, strained films and uncompensated vacancies weren't checked against measurements.", "Against denser k-meshes, in one or two doped cells, the semilocal permittivities, stiffnesses and e33 moved by 0.2% at most, and the shears' e by under 2%, but the one k-point splits tetragonal HfO2's two equal principal values by up to 6%.", "In 16 polar cells VASP, along our DFT code's patterns of shifts, differed on average by 2.9% in the ions' part of ε33, 3.7% in e33 and 0.6% in C33.", "In 3 doped hafnias, the standard deviation between two or three quasi-random arrangements was 0 to 2% in the monoclinic phase's mean static permittivity, 1 to 5% in the polar one's, 18 to 39% in the tetragonal one's and 7 to 43% in e33.", "In 5 doped zirconias, the standard deviation between two or three quasi-random arrangements was 0 to 1% in the monoclinic phase's mean static permittivity, 1 to 10% in the polar one's, 2 to 7% in the tetragonal one's and 3 to 32% in e33."], "phases": {"polar orthorhombic (Pca2₁)": {"mean_static_permittivity": {"r²SCAN+rVV10": 24.0, "r²SCAN": 24.7, "PBEsol": 25.3, "LDA": 23.9}, "static_permittivity_normal_to_the_film": {"r²SCAN+rVV10": 27.0, "r²SCAN": 27.6, "PBEsol": 27.8, "LDA": 26.5}, "static_permittivity_11_22_33": {"r²SCAN+rVV10": [20.4, 24.7, 27.0], "r²SCAN": [20.9, 25.5, 27.6], "PBEsol": [21.6, 26.5, 27.8], "LDA": [20.3, 24.9, 26.5]}, "mean_optical_permittivity": {"r²SCAN+rVV10": 5.01, "r²SCAN": 4.98, "PBEsol": 5.46, "LDA": 5.44}, "e33_C_per_m2": {"r²SCAN+rVV10": -1.11, "r²SCAN": -0.91, "PBEsol": -1.04, "LDA": -1.28}, "e31_C_per_m2": {"r²SCAN+rVV10": -0.9, "r²SCAN": -1.1, "PBEsol": -0.83, "LDA": -0.49}, "e32_C_per_m2": {"r²SCAN+rVV10": -1.75, "r²SCAN": -1.69, "PBEsol": -1.64, "LDA": -1.63}, "e15_C_per_m2": {"r²SCAN+rVV10": -0.1, "r²SCAN": -0.13, "PBEsol": -0.1, "LDA": -0.03}, "e24_C_per_m2": {"r²SCAN+rVV10": 0.78, "r²SCAN": 0.78, "PBEsol": 0.83, "LDA": 0.86}, "d33f_pm_per_V": {"r²SCAN+rVV10": -2.8, "r²SCAN": -2.3, "PBEsol": -2.71, "LDA": -3.22}, "C11_C22_C33_GPa": {"r²SCAN+rVV10": [399, 386, 395], "r²SCAN": [384, 386, 397], "PBEsol": [385, 374, 382], "LDA": [413, 392, 398]}, "C23_C13_C12_GPa": {"r²SCAN+rVV10": [137, 125, 172], "r²SCAN": [137, 118, 163], "PBEsol": [136, 125, 168], "LDA": [144, 141, 187]}, "C44_C55_C66_GPa": {"r²SCAN+rVV10": [82, 87, 124], "r²SCAN": [81, 83, 120], "PBEsol": [77, 82, 118], "LDA": [80, 89, 126]}, "gap_eV": {"r²SCAN+rVV10": 3.79, "r²SCAN": 3.86, "PBEsol": 3.4, "LDA": 3.37, "HSE06": 4.92}, "lattice_constants_A": {"r²SCAN+rVV10": [5.208, 5.009, 5.127], "r²SCAN": [5.223, 5.02, 5.139], "PBEsol": [5.194, 4.999, 5.115], "LDA": [5.149, 4.965, 5.077]}, "what_explains_them_in_r²SCAN+rVV10": {"angles_deg": [89.9, 89.8, 90.0], "volume_per_cation_site_A3": 33.44, "density_g_per_cm3": 5.951, "by_element": {"Sc": {"coordination": 6.3, "bond_A": 2.131, "bader_charge_e": 2.11, "mean_born_charge_e": 3.95, "shift_against_O_pm_per_MV_per_cm": 1.08, "shift_against_O_pm_per_percent_of_strain": -1.15}, "Zr": {"coordination": 6.7, "bond_A": 2.135, "bader_charge_e": 2.69, "mean_born_charge_e": 5.35, "shift_against_O_pm_per_MV_per_cm": 0.9, "shift_against_O_pm_per_percent_of_strain": -0.91}, "O": {"coordination": 3.4, "bond_A": 2.134, "bader_charge_e": -1.35, "mean_born_charge_e": -2.67}}, "mean_stress_in_the_plane_GPa": -4.6, "anions'_mean_polar_shift_A": 0.279, "vacancies'_and_guest_anions'_sites": [{"what": "anion vacancy", "bonded_sites": ["Sc", "Zr", "Zr"], "nearest_dopant_A": 2.0}], "effective_polar_frequency_per_cm": 313, "ions'_part_of_the_permittivity_33": {"linear": 22.0, "between fields of ±1 MV/cm": 22.0}, "with_the_ions_clamped": {"e33_C_per_m2": 0.64, "C33_GPa": 429}, "ions'_part_of_e33_C_per_m2": {"linear": -1.75, "between strains of ±0.5%": -1.75}}}, "tetragonal (P4₂/nmc)": {"orientation": "It has its fourfold axis in the film's plane.", "mean_static_permittivity": {"r²SCAN+rVV10": 41.2, "r²SCAN": 46.3, "PBEsol": 45.1, "LDA": 37.5}, "static_permittivity_normal_to_the_film": {"r²SCAN+rVV10": 53.9, "r²SCAN": 61.9, "PBEsol": 59.1, "LDA": 46.8}, "static_permittivity's_principal_values": {"r²SCAN+rVV10": [19.2, 49.1, 55.4], "r²SCAN": [19.1, 55.6, 64.2], "PBEsol": [20.6, 53.7, 60.9], "LDA": [21.0, 43.8, 47.5]}, "mean_optical_permittivity": {"r²SCAN+rVV10": 5.06, "r²SCAN": 5.03, "PBEsol": 5.52, "LDA": 5.53}, "gap_eV": {"r²SCAN+rVV10": 4.42, "r²SCAN": 4.45, "PBEsol": 3.96, "LDA": 3.94, "HSE06": 5.55}, "lattice_constants_A": {"r²SCAN+rVV10": [5.208, 5.009, 5.093], "r²SCAN": [5.223, 5.02, 5.107], "PBEsol": [5.194, 4.999, 5.08], "LDA": [5.149, 4.965, 5.036]}, "share_of_Hf_and_Zr_with_eight_bonds_of_those_that_vacancies_allow": {"r²SCAN+rVV10": 1.0, "r²SCAN": 1.0, "PBEsol": 1.0, "LDA": 1.0}, "what_explains_them_in_r²SCAN+rVV10": {"angles_deg": [89.8, 90.0, 90.0], "volume_per_cation_site_A3": 33.22, "density_g_per_cm3": 5.99, "by_element": {"Sc": {"coordination": 6.1, "bond_A": 2.136, "bader_charge_e": 2.12, "mean_born_charge_e": 3.98, "shift_against_O_pm_per_MV_per_cm": 1.83}, "Zr": {"coordination": 6.7, "bond_A": 2.151, "bader_charge_e": 2.69, "mean_born_charge_e": 5.42, "shift_against_O_pm_per_MV_per_cm": 1.9}, "O": {"coordination": 3.4, "bond_A": 2.151, "bader_charge_e": -1.35, "mean_born_charge_e": -2.71}}, "mean_stress_in_the_plane_GPa": -2.3, "anions'_mean_tetragonal_shift_along_a_b_c_A": [0.25, 0.0, 0.0], "vacancies'_and_guest_anions'_sites": [{"what": "anion vacancy", "bonded_sites": ["Sc", "Zr", "Zr", "Zr"], "nearest_dopant_A": 2.1}], "effective_polar_frequency_per_cm": 228, "ions'_part_of_the_permittivity_33": {"linear": 48.7, "between fields of ±1 MV/cm": 48.6}}}, "monoclinic (P2₁/c)": {"orientation": "It has its long axis (when stress-free) along the film's normal and its twofold axis in the film's plane.", "mean_static_permittivity": {"r²SCAN+rVV10": 18.8, "r²SCAN": 19.2, "PBEsol": 19.6, "LDA": 18.6}, "static_permittivity_normal_to_the_film": {"r²SCAN+rVV10": 16.1, "r²SCAN": 16.5, "PBEsol": 16.7, "LDA": 15.8}, "static_permittivity's_principal_values": {"r²SCAN+rVV10": [15.9, 20.0, 20.6], "r²SCAN": [16.2, 20.5, 20.8], "PBEsol": [16.5, 20.8, 21.5], "LDA": [15.7, 19.5, 20.4]}, "mean_optical_permittivity": {"r²SCAN+rVV10": 4.86, "r²SCAN": 4.82, "PBEsol": 5.27, "LDA": 5.26}, "gap_eV": {"r²SCAN+rVV10": 3.92, "r²SCAN": 3.97, "PBEsol": 3.51, "LDA": 3.47, "HSE06": 5.04}, "lattice_constants_A": {"r²SCAN+rVV10": [5.208, 5.009, 5.326], "r²SCAN": [5.223, 5.02, 5.354], "PBEsol": [5.194, 4.999, 5.33], "LDA": [5.149, 4.965, 5.284]}, "what_explains_them_in_r²SCAN+rVV10": {"angles_deg": [98.3, 90.0, 90.0], "volume_per_cation_site_A3": 34.38, "density_g_per_cm3": 5.789, "by_element": {"Sc": {"coordination": 6.2, "bond_A": 2.118, "bader_charge_e": 2.11, "mean_born_charge_e": 3.91, "shift_against_O_pm_per_MV_per_cm": 0.49}, "Zr": {"coordination": 6.6, "bond_A": 2.128, "bader_charge_e": 2.68, "mean_born_charge_e": 5.28, "shift_against_O_pm_per_MV_per_cm": 0.46}, "O": {"coordination": 3.4, "bond_A": 2.128, "bader_charge_e": -1.34, "mean_born_charge_e": -2.64}}, "mean_stress_in_the_plane_GPa": -5.1, "vacancies'_and_guest_anions'_sites": [{"what": "anion vacancy", "bonded_sites": ["Sc", "Zr", "Zr"], "nearest_dopant_A": 2.0}], "effective_polar_frequency_per_cm": 361, "ions'_part_of_the_permittivity_33": {"linear": 11.5, "between fields of ±1 MV/cm": 11.5}}}}, "changes": {"from": "ZrO2 with Sc on 6.25% of the cation sites and compensating vacancies on 1.56% of the O sites, as a (001) film at 0% biaxial strain", "the polar phase's static permittivity normal to the film": {"r²SCAN+rVV10": -0.3, "r²SCAN": -0.5, "PBEsol": -0.3, "LDA": 0.0, "methods_agree_on_the_sign": "too close to tell"}, "the polar phase's e33, in C/m²": {"r²SCAN+rVV10": 0.32, "r²SCAN": 0.35, "PBEsol": 0.32, "LDA": 0.29, "methods_agree_on_the_sign": "yes"}, "the polar phase's d33 with its plane clamped, in pm/V": {"r²SCAN+rVV10": 0.97, "r²SCAN": 1.01, "PBEsol": 1.0, "LDA": 0.92, "methods_agree_on_the_sign": "yes"}, "the tetragonal phase's static permittivity normal to the film, with its fourfold axis in the film's plane": {"r²SCAN+rVV10": -9.1, "r²SCAN": -13.0, "PBEsol": -11.7, "LDA": -6.6, "methods_agree_on_the_sign": "yes"}, "the monoclinic phase's static permittivity normal to the film, with its long axis (when stress-free) along the film's normal and its twofold axis in the film's plane": {"r²SCAN+rVV10": -0.3, "r²SCAN": -0.3, "PBEsol": -0.4, "LDA": -0.3, "methods_agree_on_the_sign": "yes"}}, "r²SCAN+rVV10_structure_of_the_polar_phase": {"cell_A": [[10.415, 0.0, 0.0], [0.0, 10.019, 0.0], [0.041, 0.024, 10.253]], "fractional_positions": {"Sc": "0.9844 0.9944 0.9976; 0.7753 0.4712 0.7397", "Zr": "0.9834 0.9905 0.5030; 0.0132 0.7584 0.7550; 0.0164 0.7606 0.2506; 0.9812 0.4918 0.9981; 0.9844 0.4916 0.4990; 0.0168 0.2564 0.7518; 0.0165 0.2578 0.2474; 0.7661 0.9880 0.7508; 0.7686 0.9942 0.2522; 0.7437 0.7670 0.0160; 0.7353 0.7572 0.5001; 0.7661 0.4911 0.2522; 0.7366 0.2582 0.0013; 0.7347 0.2570 0.4986; 0.4856 0.9915 0.9953; 0.4841 0.9950 0.4965; 0.4988 0.7645 0.7396; 0.5143 0.7595 0.2491; 0.4876 0.4910 0.0019; 0.4865 0.4891 0.5023; 0.5181 0.2607 0.7518; 0.5152 0.2596 0.2495; 0.2598 0.9937 0.7501; 0.2649 0.9912 0.2474; 0.2318 0.7604 0.0011; 0.2309 0.7586 0.4991; 0.2670 0.4895 0.7513; 0.2659 0.4913 0.2501; 0.2327 0.2595 0.0025; 0.2337 0.2592 0.4994", "O": "0.8637 0.8542 0.8776; 0.8804 0.8508 0.6270; 0.8682 0.8554 0.3771; 0.8827 0.8566 0.1299; 0.9099 0.5978 0.8255; 0.8167 0.5872 0.5669; 0.9342 0.5903 0.3198; 0.8157 0.5911 0.0736; 0.8728 0.3475 0.8743; 0.8846 0.3502 0.6229; 0.8672 0.3547 0.3738; 0.8831 0.3579 0.1244; 0.9344 0.0853 0.8110; 0.8130 0.0856 0.5687; 0.9341 0.0913 0.3238; 0.8177 0.0923 0.0734; 0.6190 0.8617 0.8714; 0.6289 0.8944 0.6241; 0.6166 0.8940 0.3740; 0.6334 0.9003 0.1247; 0.5732 0.6544 0.5828; 0.6832 0.6615 0.3199; 0.5725 0.6601 0.0676; 0.6231 0.4001 0.8735; 0.6334 0.3898 0.6232; 0.6172 0.3955 0.3746; 0.6335 0.3941 0.1256; 0.6805 0.1529 0.8253; 0.5650 0.1603 0.5694; 0.6825 0.1613 0.3195; 0.5645 0.1612 0.0671; 0.3616 0.8563 0.8711; 0.3773 0.8590 0.6196; 0.3659 0.8546 0.3718; 0.3857 0.8555 0.1206; 0.4442 0.5915 0.8215; 0.3219 0.5952 0.5757; 0.4345 0.5911 0.3230; 0.3193 0.5918 0.0710; 0.3706 0.3554 0.8752; 0.3836 0.3552 0.6255; 0.3681 0.3562 0.3757; 0.3821 0.3550 0.1255; 0.4371 0.0841 0.8136; 0.3142 0.0902 0.5670; 0.4344 0.0896 0.3172; 0.3191 0.0882 0.0649; 0.1155 0.8942 0.8747; 0.1300 0.8941 0.6254; 0.1168 0.8962 0.3756; 0.1350 0.8926 0.1266; 0.1803 0.6566 0.8209; 0.0665 0.6588 0.5726; 0.1832 0.6595 0.3216; 0.0648 0.6603 0.0689; 0.1182 0.3977 0.8745; 0.1347 0.3962 0.6250; 0.1173 0.3945 0.3737; 0.1328 0.3982 0.1244; 0.1867 0.1640 0.8194; 0.0663 0.1604 0.5687; 0.1859 0.1617 0.3168; 0.0687 0.1617 0.0696"}}, "run_times": ["one phase's search with PET-MAD, and its r²SCAN+rVV10 relaxations in our DFT code, 6 runs (95 atoms): 505 to 1,779 s each on 4 vCPUs (AMD EPYC).", "one phase's r²SCAN+rVV10 relaxations in our DFT code as a clamped film, with starts and steps from PET-MAD, 3 runs (95 atoms): 120 to 533 s each on 8 vCPUs (AMD EPYC, Intel Xeon).", "r²SCAN+rVV10 relaxations and responses to fields and strains, for 3 phases, in our DFT code (95 atoms): 4,590 s on 16 vCPUs (AMD EPYC 9755).", "the phases relaxed again in r²SCAN, in our DFT code, with steps from PET-MAD (95 atoms): 332 s on 8 vCPUs (Intel Xeon).", "r²SCAN relaxations and responses to fields and strains, for 3 phases, in our DFT code (95 atoms): 3,371 s on 16 vCPUs (Intel Xeon).", "the phases relaxed again in PBEsol, in our DFT code, with steps from PET-MAD (95 atoms): 270 s on 8 vCPUs (Intel Xeon).", "PBEsol relaxations and responses to fields and strains, for 3 phases, in our DFT code (95 atoms): 2,005 s on 16 vCPUs (AMD EPYC 9755).", "the phases relaxed again in LDA, in our DFT code, with steps from PET-MAD (95 atoms): 202 s on 8 vCPUs (AMD EPYC 9755).", "LDA relaxations and responses to fields and strains, for 3 phases, in our DFT code (95 atoms): 1,185 s on 16 vCPUs (Intel Xeon).", "HSE06 single points in our DFT code, with a search for lower electronic states (95 atoms): 1,254 s on 16 vCPUs (AMD EPYC 9755)."]}